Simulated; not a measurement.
{"formula": "Ga2SbAs", "space_group": "I-42d", "property": "point defect", "of": {"defect": "Si on Ga's site"}, "method": {"name": "HSE06 supercell at one k-point, with the atoms held where r²SCAN+rVV10 left them after a search in PBEsol, and corrected for its size", "program": "VASP 6.6.1, with our DFT code for the band gap and the permittivities, and pydefect 0.10.1 for the correction", "known_error": "Twenty donors' levels were 0.13 eV from measured ones on average, but the eight deeper than 0.1 eV were 0.3 off and the worst 1.2."}, "notes": ["Charges from +1 to −3 were calculated, in a supercell of 48 atoms whose images lie 11.0 Å apart. There, at one mean-value k-point, away from Γ, VASP relaxed 17 defect structures with PBEsol, and then, with r²SCAN+rVV10, the best at each charge that the defect held. A relaxation stops, often at its first step in the second functional, once it is predicted to gain under 4 meV more in the first or 8 meV in the second, and that gain is counted. One that runs out of steps may have up to 50 meV left. The size correction (after Kumagai and Oba) uses a static permittivity of 15.0 to 15.2 by axis.", "Only the nearest neighbours are listed, so longer bonds may be left out.", "A shallow level's depth isn't the hybrid's own, since the model takes its mass and permittivity from the study in r²SCAN.", "The remaining notes are on the crystal's structure and ground state.", "Without spin–orbit coupling, a narrow gap in r²SCAN+rVV10 of a compound of Sb, Te, Hg or Tl can be too wide as well as too narrow.", "With spin–orbit coupling a gap in r²SCAN+rVV10 is usually too narrow, so it needn't be nearer the real one than the gap without."], "structure": {"cell": {"a": 5.88, "c": 11.717}, "sites": [["Ga", "8d", 0.2749, 0.25, 0.125], ["Sb", "4a", 0, 0, 0], ["As", "4b", 0, 0, 0.5]], "relaxed_in": "r²SCAN+rVV10", "starting_structure": "a calculated one from the Alexandria database"}, "values": {"host_band_gap_eV": 1.07, "stable_charges": [1, 0], "transition_levels": [{"charges": "+1/0", "above_valence_band_eV": 1.07, "below_conduction_band_eV": 0.0, "kind": "shallow donor"}]}, "ground_state": {"method": "r²SCAN+rVV10", "program": "our DFT code", "energy_above_hull_meV_per_atom": 17, "magnetic_order": "none"}, "notes_on_the_results": {"notes": ["VASP then ran HSE06 on two of the defect's structures and on the perfect cell, with the atoms held. Those are the states that were stable in r²SCAN or might become so, and the hybrid hasn't tested any other charge. The valence-band top is the perfect cell's highest level, moved by r²SCAN's step from its k-point to the true top, and the gap of 1.1 eV is HSE06's by our DFT code. These values leave out spin–orbit coupling, which narrows the ground state's gap by 0.15 eV.", "As the Fermi level rises through the gap, the defect's charge goes from +1 to 0. (+1/0) is shallow: no deeper state of its electron was found, and a hydrogen-like model with a calculated band mass of 0.063 free-electron masses binds it by under 0.01 eV. No negative state was found to be stable in the gap.", "Counting from the valence-band top, the study from r²SCAN+rVV10's energies, in the same gap, has (+1/0) shallow, under 0.01 eV from the conduction-band bottom by a hydrogen-like model.", "At a charge of +1, it has 2 As at 2.41 Å and 2 Sb at 2.59 Å, where Ga had 2 As at 2.46 Å and 2 Sb at 2.63 Å."]}, "run_times": {"this_property": ["Our DFT code, r²SCAN single point, 2 runs (8 atoms): 12 s (200 k-points) and 13 s (75 k-points) on 4 vCPUs.", "Our DFT code, r²SCAN single point with band energies, 3 runs (8 atoms): from 8 s (5×5×5 k-mesh, bands at 4 k-points) to 15 s (147 k-points, bands at 3 k-points) on 4 vCPUs (Intel Xeon), summing to 37 s.", "Our DFT code, HSE06 single point with band energies (8 atoms, 75 k-points, bands at 2 k-points): 61 s on 16 vCPUs (AMD EPYC).", "Our DFT code, r²SCAN DFPT Γ-point phonons, permittivity and Born charges with their ground state (8 atoms, 200 k-points, further k-points of its own for the field's response): 78 s on 16 vCPUs (AMD EPYC).", "pydefect, finite-size charge corrections, 19 runs: 2 to 4 s each on 4 vCPUs, summing to 45 s.", "Its runs, timed or not, include those on the perfect crystal, and the semilocal search for the defect's structures."]}}